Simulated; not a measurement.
{"formula": "CaSiO3", "space_group": "P-1", "property": "point defect", "of": {"defect": "Cl on O's site", "site": ["O", "2i", 0.4124, 0.3836, 0.4058]}, "method": {"name": "r²SCAN supercell at one k-point, searched from several starting structures in PBEsol, relaxed in VASP, given its energies by single points in our DFT code, corrected for its size, and set against HSE06's band edges, with VASP's changes of energy in a larger supercell of 180 atoms", "program": "VASP 6.6.1 for the supercells' structures, with our DFT code for their energies, our DFT code for the band edges and the permittivity, and pydefect 0.10.1 for the correction", "known_error": "Twenty donors' levels were 0.15 eV from measured ones on average, but the seven deeper than 0.1 eV were 0.4 off and the worst 1.4; formation energies were 0.5 eV off for Schottky and Frenkel pairs, nearly all in halides, and a like calculation of neutral oxygen vacancies was 0.8 eV off; those tests had no larger supercell. All those tests but the oxygen vacancies' had VASP's energies for the supercells, and not our DFT code's. The cells weren't relaxed again in our DFT code, which would usually change the energies only slightly. A capture's relaxation and emission peak are more sensitive to that."}, "notes": ["The remaining notes are on the crystal's structure and ground state.", "A real form can lie above another if it is made at high pressure or temperature. DFT can also misrank two forms, as r²SCAN puts rutile above anatase, and hcp Co above bcc.", "The gap in r²SCAN is typically 20 to 30% too narrow, by our tests."], "structure": {"cell": {"a": 6.654, "b": 6.696, "c": 9.274, "alpha": 69.76, "beta": 83.46, "gamma": 75.98}, "sites": [["Ca", "2i", 0.074, 0.4217, 0.3353], ["Ca", "2i", 0.2378, 0.2553, 0.0006], ["Ca", "2i", 0.4098, 0.768, 0.3525], ["Si", "2i", 0.0432, 0.0218, 0.6986], ["Si", "2i", 0.2704, 0.7737, 0.9844], ["Si", "2i", 0.3929, 0.6609, 0.7063], ["O", "2i", 0.0428, 0.7306, 0.4037], ["O", "2i", 0.1282, 0.6002, 0.0602], ["O", "2i", 0.1367, 0.0044, 0.8627], ["O", "2i", 0.1394, 0.1107, 0.2641], ["O", "2i", 0.2454, 0.9011, 0.6133], ["O", "2i", 0.2677, 0.471, 0.7432], ["O", "2i", 0.3858, 0.8434, 0.0947], ["O", "2i", 0.4124, 0.3836, 0.4058], ["O", "2i", 0.4537, 0.6899, 0.8648]], "relaxed_in": "r²SCAN", "starting_structure": "a measured one from the Crystallography Open Database"}, "values": {"host_band_gap_eV": 6.59, "stable_charges": [1, -1], "transition_levels": [{"charges": "+1/-1", "above_valence_band_eV": 4.73, "below_conduction_band_eV": 1.87}], "formation_energy_with_fermi_level_at_valence_band_top_eV": {"+1": -1.57, "0": 3.55, "-1": 7.88}, "formation_energy_with_fermi_level_in_mid_gap_eV": 1.73, "growth_for_these_energies": {"favours_the_defect": "most", "chemical_potentials_from_elements_at_0_K_eV": {"Cl": -2.81, "O": -4.53}, "in_equilibrium_with": ["elemental Si", "solid SiO₂ from the Materials Project", "solid Ca₂SiO₃Cl₂ from the Materials Project"]}, "capture_of_a_carrier": {"charge_before": -1, "captures": "hole", "zero_phonon_line_eV": 4.33, "relaxation_energy_eV": null, "mean_phonon_energy_meV": null, "huang_rhys_factor": null, "classical_barrier_to_nonradiative_capture_eV": null, "emission_peak_if_radiative_eV": null, "emission_width_at_300_K_eV": null}}, "ground_state": {"method": "r²SCAN", "program": "our DFT code", "energy_above_hull_meV_per_atom": 14, "magnetic_order": "none"}, "notes_on_the_results": {"notes": ["Charges from +1 to −1 were calculated, in a supercell of 90 atoms whose images lie 10.5 Å apart. There, at one mean-value k-point, away from Γ, VASP relaxed 30 defect structures with PBEsol, and then, with r²SCAN, the best at each charge that the defect held. A relaxation stops, often at its first step in the second functional, once it is predicted to gain under 4 meV more in the first or 8 meV in the second, and that gain is counted. One that runs out of steps may have up to 50 meV left. The size correction (after Kumagai and Oba) uses a static permittivity of 7.9 to 9.8 by axis. Each of three sites of O had its own search through the charges. The numbers here are for the site O8, on which the defect costs least in r²SCAN, to within 0.05 eV, at a charge of −1. Of the nine sites that O has, only three were calculated.", "Aligned by the mean electrostatic potential, HSE06's valence-band top lies 0.81 eV below r²SCAN's, and its conduction-band bottom 0.24 eV above r²SCAN's, whose gap is 5.55 eV with the supercell's settings. Unless it is said below, a deep level stays put while those edges move, so its depth changes by that edge's shift.", "The formation energies and levels are from single points in our DFT code with r²SCAN, at the same k-point, on the structures that VASP relaxed: the perfect cell's and the defect's at charges of +1, 0 and −1. The elements' energies are our DFT code's too, as the chemical potentials are. The structures, the spins, the orbitals that decide which states count, the changes in the larger supercell and the relaxation that follows a capture are VASP's. So are r²SCAN's own gap and band edges above, and the energy by which the perfect crystal traps a carrier, which therefore compares only roughly with the energies here. Any other structure's energy is VASP's, plus the two codes' difference at the nearest of those charges.", "With r²SCAN, VASP also relaxed the states that are stable or nearly so in a larger supercell, of 180 atoms whose images lie 13.3 Å apart, and corrected them likewise. That changed their energies by −0.03 eV at +1, +0.03 eV at 0 and −0.01 eV at −1. The results include those changes, while the structures, the relaxation that follows a capture and any other state's energy are the first cell's. Counting from the valence-band top, the first cell alone gave (+1/−1) at 4.72 eV.", "The level (+1/−1) takes more than one electron at once (negative U), and there the charge 0 lies 0.40 eV higher.", "At a charge of +1, it has 1 Si at 2.07 Å and 2 Ca at 2.58 to 2.66 Å, where O had 1 Si at 1.60 Å and 3 Ca at 2.35 to 2.44 Å (of which 1 Ca is now 3.05 Å away), and lies 0.4 Å off the site. At a charge of −1, it has 3 Ca at 2.65 to 2.88 Å, 4 O at 2.66 to 3.01 Å and 2 Si at 2.80 to 3.05 Å, where O had 1 Si at 1.60 Å, 3 Ca at 2.35 to 2.44 Å and 1 O at 2.62 Å (of which 1 Ca is now 4.77 Å away), and lies 2.0 Å off the site, and 2 O atoms have moved 0.7 to 0.8 Å off their sites.", "At a charge of −1 the defect can capture a hole from the valence-band top, which frees 4.33 eV. The energy that the atoms then give to phonons is too sensitive to the small forces that were left on the initial structure, so it isn't given, and nor is what follows from it. Any error in HSE06's gap passes into these energies. This capture is at the level (0/−1), 4.33 eV above the valence-band top and 2.26 eV below the conduction-band bottom. That isn't among the levels above, since the state at a charge of 0 misses being stable by 0.40 eV where it comes nearest. In that state, with one unpaired electron and 81% of the atoms' spin on one Si, one Cl and one O, it has 1 Si at 2.44 Å, 3 O at 2.68 to 2.96 Å and 3 Ca at 2.70 to 3.00 Å, where O had 1 Si at 1.60 Å, 3 Ca at 2.35 to 2.44 Å and 1 O at 2.62 Å (of which 1 Ca is now 4.47 Å away), and lies 1.6 Å off the site. The hole is taken from its band's edge, though by this method it first traps itself in this crystal, by 0.97 eV, which would lower the zero-phonon line by as much.", "The levels on the other sites are only for information, and are from r²SCAN's energies in the first supercell, counted from HSE06's valence-band top. On O2 it costs 0.45 eV less in mid-gap, and has (+1/−1) at 5.24 eV. On O9 it costs 1.02 eV more in mid-gap, and has (+1/−1) at 4.42 eV.", "Cl₂ and O₂ are taken as no richer than at 1000 K and 1 bar, and all else is at 0 K. With the Fermi level less than 1.57 eV above the valence-band top its energy is below zero, so it would form until it had pushed the Fermi level back.", "At a charge of −1 it has moved so far that it is really an interstitial beside a vacancy. Only the nearest neighbours are listed, so longer bonds may be left out. An element's sites are numbered in the order in which the structure lists them. HSE06 often makes so wide a gap too narrow, by a few tenths of an eV or, in the widest, by over 2 eV, so levels may lie further from one edge or both than is given, and one just inside the true gap may be missed. The edges' error also passes into the formation energies of charged states, and of those with a shallow or localised carrier.", "The remaining notes are on the crystal's structure and ground state.", "The crystal lies 14 meV per atom above another structure of this formula, a measured one (COD 9005777) in space group P-1 too but with its atoms arranged differently."]}, "run_times": {"this_property": ["Our DFT code, r²SCAN single point (30 atoms, 32 k-points): 10 s on 16 vCPUs (AMD EPYC).", "Our DFT code, r²SCAN single point, 4 runs (90 atoms, 1 k-point): from 32 s to 2.0 min (spin-polarised) on 4 vCPUs (Intel Xeon), summing to 4.4 min.", "Our DFT code, HSE06 single point with band energies (30 atoms, 18 k-points, bands at 6 k-points): 2.8 min on 16 vCPUs (AMD EPYC).", "Our DFT code, r²SCAN single point with band energies (30 atoms, 60 k-points, bands at 4 k-points): 13 s on 16 vCPUs (AMD EPYC).", "Our DFT code, r²SCAN DFPT Γ-point phonons, permittivity and Born charges with their ground state (30 atoms, 32 k-points, further k-points of its own for the field's response): 1.9 min on 16 vCPUs (AMD EPYC).", "pydefect, finite-size charge corrections, 29 runs: 1 to 4 s each on 4 vCPUs, summing to 78 s.", "Its runs, timed or not, include those on the perfect crystal, and any on an element, but not those behind its hull of competing phases."]}}